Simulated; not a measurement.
{"material": "amorphous B₂O₃ on InGaAs₂", "family": "amorphous insulators on silicon, germanium and other cubic channels", "design": {"channel": "InGaAs2", "host": "B", "guest": null, "share": 0.4, "nitrogen": 0}, "what": "band alignment of amorphous B₂O₃ and InGaAs₂(001), as the mean of 10 stacks", "method": "A stack is periodic, with two abrupt interfaces on InGaAs₂(001), and has no native oxide, interlayer, hydrogen or fixed charge. Both of the channel's faces end in Ga and In. The insulator has just enough extra anions to take the electrons of the faces' cut bonds. The channel is an unstrained, ordered cell of eight atoms, and not a random alloy. The insulator was melted and quenched between the faces by the learned potential PET-MAD, with every mass set to 25 u, under restraints that keep the channel whole, its back bonds free of anions, the anions apart and the film unpolarised. Then r²SCAN relaxed it for up to about eight steps at one k-point, with the channel's inner planes held, and lined up the two sides by the potentials at their atoms. The insulator's edges are medians over 6 cells of the glass alone, which PET-MAD quenched and r²SCAN relaxed. They are from PBE0 with 1/ε∞ of exact exchange, in one snapshot of PET-MAD's zero-point and 300 K vibrations. The channel's edges are HSE06's at r²SCAN's lattice, with the valence edge raised as spin–orbit coupling raises r²SCAN's. The code is our DFT code, but for the channel's lattice and spin–orbit shift and the glass's ε∞, which are VASP's. The optical permittivity is from r²SCAN in VASP.", "check_against_measurements": {"summary": "This method failed its check, against internal photoemission from one group on 12 channels and photoemission from seven groups on silicon. Between channels, a change in the insulator's conduction edge over the channel's valence edge was 0.68 eV off (root mean square), where 0.5 was allowed and predicting no change gives 0.70. A change of insulator was 0.69 eV off for electrons, against 0.64, and 0.87 for holes, against 0.92. Without silica, both were about twice as far off as predicting no change. Against internal photoemission, the conduction edges of insulators other than silica lay 0.5 eV too low on silicon, on average, and 0.5 eV too high on germanium. Barriers for holes were 0.7 eV too high on average, and Al₂O₃'s and HfO₂'s on silicon 0.9 to 2.3 eV too high. Nine of the alloy channels weren't compared, SiGe among them. The channel's gap, which the barrier for electrons subtracts, is unchecked, as are the density, the permittivity and the bonds.", "properties": {}}, "caveats": ["The potential feels no long-range field, and it sets where the ions near the interface end up, and so the interface's dipole. Melting eight pairs again in r²SCAN moved their mean barriers by up to 0.7 eV, and the standard errors leave that out.", "A stack has a gap if r²SCAN gives it over 0.3 eV at its one k-point. The others are averaged in, and the mean is unsound if they are the majority.", "By our own rule, a cell is partly crystallised if its cations' strongest Bragg peak is over half a perfect crystal's. Glassy ones have 0.15 to 0.4 of it, and some lie between.", "The hybrid's gaps of these glasses can miss those of real films by about 2 eV either way. Silica's is 9.9 eV against a measured 8.9 (Afanas'ev and Stesmans, 2000)."], "percent_of_stacks_with_a_gap": 100.0, "channel_gap_ev": 0.52, "values": {"electron_barrier_ev": 5.059, "hole_barrier_ev": 4.804, "insulator_gap_ev": 10.383, "density_g_cm3": 1.553, "optical_permittivity": 1.93}, "standard_errors_of_sampling": {"electron_barrier_ev": 0.194, "hole_barrier_ev": 0.231, "insulator_gap_ev": 0.211, "density_g_cm3": 0.052, "optical_permittivity": 0.038}, "standard_deviation_between_stacks_ev": 0.561, "with_the_glass_edges_from": {"r2scan": {"electron_barrier_ev": 3.965, "hole_barrier_ev": 2.115}, "hse06": {"electron_barrier_ev": 4.085, "hole_barrier_ev": 3.021}, "dielectric_dependent_pbe0_at_rest": {"electron_barrier_ev": 5.179, "hole_barrier_ev": 5.216}}, "partly_crystallised_but_counted_with_the_rest": {"stacks": "0 of 10", "cells_of_the_glass": "0 of 6"}, "definitions": "The barrier for holes is the channel's valence edge less the insulator's, and that for electrons is the insulator's conduction edge less the channel's. By our own rule, the glass's valence edge passes over one filled level for every 20 anions, which in oxides usually puts it 0.2 to 0.7 eV under the highest, and with nitrogen can put it further. Its conduction edge passes over up to as many empty levels that are spread over fewer than ten atoms.", "run_times": ["r²SCAN and HSE06 on the channel's crystal in our DFT code (8 atoms): 279 s on 16 vCPUs (AMD EPYC).", "melt, quench and vibrations of the glass with PET-MAD, 6 runs (130 atoms): 1,594 to 1,760 s each on 4 vCPUs (Intel Xeon).", "r²SCAN relaxation of the glass in our DFT code, 6 runs (130 atoms): 505 to 1,236 s each on 16 vCPUs (AMD EPYC, Intel Xeon).", "levels of the glass in our DFT code, once with HSE06 and twice with dielectric-dependent PBE0, 6 runs (130 atoms): 222 to 370 s each on 16 vCPUs (AMD EPYC, Intel Xeon).", "melt and quench of the insulator on the channel with PET-MAD, 10 runs (280 atoms): 721 to 2,027 s each on 16 vCPUs (AMD EPYC, Intel Xeon).", "r²SCAN relaxation of the stack in our DFT code, 10 runs (280 atoms): 276 to 573 s each on 16 vCPUs (AMD EPYC, Intel Xeon)."]}